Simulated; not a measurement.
{"formula": "La4AsSe3", "space_group": "Pm-3m", "property": "optical response and colour of a metal", "method": {"name": "r²SCAN+rVV10", "program": "dft", "known_error": "In our tests on 21 metals, its reflectance near 633 nm missed the measured one by 4 percentage points in the median, but by 19 to 28 in copper, TiN and AuAl₂, and in an earlier test by 38 in VN."}, "notes": ["The spectrum is that of independent particles, without local fields or spin–orbit coupling. The free electrons' damping isn't calculated, but taken as 0.1 eV. The transitions between bands are smeared by 0.1 eV, and their lifetimes, which would smooth peaks and dips, are left out.", "A reflectance is a flat surface's at normal incidence, and the colour is that of its mirror reflection in daylight. They and ε are means over polarisations. The film is free-standing and has that mean ε, and the sunlight is AM1.5G. The sphere is far smaller than the wavelength, and a value for a range is a mean over photon energy. The dip is the lowest clear local minimum from 390 to 750 nm, and its place is only rough.", "r²SCAN+rVV10 misplaces the f levels of La, so the transitions from or to them are unreliable.", "The lowest plasmon is taken as the first energy at which ε₁ rises through zero with an ε₂ under 2, or under 5 if that zero is sharp. The strongest peak of energy loss can lie far higher."], "structure": {"cell": {"a": 6.102}, "sites": [["La", "1a", 0, 0, 0], ["La", "3c", 0, 0.5, 0.5], ["As", "1b", 0.5, 0.5, 0.5], ["Se", "3d", 0.5, 0, 0]], "relaxed_in": "r²SCAN+rVV10", "starting_structure": "a calculated one from the Alexandria database"}, "values": {"unscreened_plasma_energy_of_free_electrons_eV": 4.64, "lowest_plasmon_eV": 1.76, "interband_onset_eV": null, "width_of_clear_window_above_plasmon_eV": 0.0, "reflectance_percent": {"450 nm": 19, "550 nm": 20, "633 nm": 13, "650 nm": 11}, "permittivity_at_633_nm": {"ε1": 2.3, "ε2": 2.4}, "dip_in_reflectance": {"wavelength_nm": 660, "reflectance_percent": 11}, "interband_ε2": {"0.5 eV": 8.5, "0.75 eV": 2.0, "1 eV": 1.5, "1.25 eV": 1.1, "1.5 eV": 1.4, "2 eV": 2.3, "3 eV": 3.4, "5 eV": 7.3}, "colour_CIELAB": {"L*": 51, "a*": -12, "b*": -1, "C*": 12}, "sunlight_absorbed_by_an_opaque_piece_percent": 52, "daylight_through_a_10_nm_film_percent": 68, "absorption_of_a_small_sphere_in_water_um2_per_um3": {"400 to 700 nm": 16, "700 to 1350 nm": 27}, "mean_interband_ε2_from_800_to_2500_nm": 2.0}, "ground_state": {"method": "r²SCAN+rVV10", "program": "dft", "energy_above_hull_meV_per_atom": 0, "magnetic_order": "none"}, "notes_on_the_results": {"notes": ["With the transitions between bands, the lowest plasmon lies at 1.76 eV, where the mean ε₁ rises through zero and ε₂, with the free electrons' part, is 2.0. With such a loss a zero counts only if its width is under a fifth of its energy, and this one's width is 0.35 eV.", "Up to 8 eV, the mean ε₂ of the transitions between bands has local peaks of 4.5 at 2.4 eV and 10 at 6.1 eV. It is already over 1 at 0.3 eV, the lowest energy that is looked at, so no onset is given. It is over 1 at the plasmon, so no clear window, in which it would stay under 1, opens there.", "Between 0.5 and 5 eV, a small sphere of it in water absorbs with its most prominent peak at 1.48 eV, where its cross-section for each volume is 80 μm² per μm³ and ε is −3.5 + 2.0i. The sphere's plasmon needs ε₁ near −3.5 and a small ε₂."]}, "run_times": {"this_property": ["r²SCAN+rVV10 single point with independent-particle optics (8 atoms, 256 k-points, 166 bands, k·p interpolation between the k-points): 1.8 min on 4 vCPUs (Intel Xeon)."]}}